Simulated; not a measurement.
{"formula": "Pd3In", "space_group": "I4/mmm", "property": "electric field gradients and quadrupole couplings", "method": {"name": "r²SCAN", "program": "dft", "known_error": "In our tests on 74 crystals, 83 quadrupole couplings of various elements lay typically 10% from the measured ones, and within 25% four times in five, though small ones can be far off."}, "notes": ["The gradients are for atoms at rest. Vzz is the tensor's principal value of largest size. A coupling is the size of eQVzz/h, for the isotope's tabulated quadrupole moment Q (Stone, IAEA, INDC(NDS)-0833, 2021). A site's number counts its element's sites in the structure's order.", "Spin–orbit coupling is left out, which can move the gradients at and beside In. In our tests it moved some heavy elements' by next to nothing, and Bi's in Bi₂Se₃ by over half."], "caution": "Some of these results are doubtful; see the notes after them.", "structure": {"cell": {"a": 4.122, "c": 7.527}, "sites": [["Pd", "2a", 0, 0, 0], ["Pd", "4d", 0, 0.5, 0.25], ["In", "2b", 0, 0, 0.5]], "relaxed_in": "r²SCAN", "starting_structure": "a calculated one from the Materials Project"}, "values": {"sites": {"Pd1": {"Vzz_1e21_V_per_m2": null}, "Pd2": {"Vzz_1e21_V_per_m2": null}, "In": {"Vzz_1e21_V_per_m2": -1.64, "asymmetry": 0.0, "Vzz_axis": "along c", "isotope": "115In", "quadrupole_coupling_size_MHz": 30.6, "highest_NQR_line_MHz": 5.11}}}, "ground_state": {"method": "r²SCAN", "program": "dft", "energy_above_hull_meV_per_atom": 6, "magnetic_order": "none"}, "notes_on_the_results": {"notes": ["In 10²¹ V/m², Vzz comes out as −3.69 (asymmetry 0.00) at Pd1 and +3.71 (asymmetry 0.00) at Pd2. That isn't given as a value, since it's what is left of large parts that cancel, on which our codes have disagreed.", "By Löwdin's projections, In's p orbital along the axis of Vzz holds 0.71 electrons, and the two across it 0.67 each on average. These counts move charge from anions to cations, so they compare only between sites with like neighbours, and to about 0.03 electron. So small an imbalance says little about the gradient.", "The remaining notes are on the crystal's structure and ground state.", "The crystal lies 6 meV per atom above another structure of this formula, one from the Materials Project in space group I4/mmm too but with its atoms arranged differently."]}, "run_times": {"this_property": ["r²SCAN single point with electric field gradients (4 atoms, 16,000 k-points): 7 s on 16 vCPUs (AMD EPYC).", "r²SCAN single point with electric field gradients (4 atoms, 6,400 k-points): 20 s on 4 vCPUs (AMD EPYC).", "r²SCAN single point (4 atoms, 3,456 k-points): 15 s on 4 vCPUs (AMD EPYC).", "Together these used 4.2 vCPU-minutes."]}}